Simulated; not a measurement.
{"formula": "Pt3Ag5", "space_group": "C2/m", "property": "optical response and colour of a metal", "method": {"name": "r²SCAN", "program": "dft", "known_error": "In our tests on 21 metals, its reflectance near 633 nm missed the measured one by 4 percentage points in the median, but by 19 to 28 in copper, TiN and AuAl₂, and in an earlier test by 38 in VN."}, "notes": ["The spectrum is that of independent particles, without local fields or spin–orbit coupling. The free electrons' damping isn't calculated, but taken as 0.1 eV. The transitions between bands are smeared by 0.1 eV, and their lifetimes, which would smooth peaks and dips, are left out.", "A reflectance is a flat surface's at normal incidence, and the colour is that of its mirror reflection in daylight. They and ε are means over polarisations. The film is free-standing and has that mean ε, and the sunlight is AM1.5G. The sphere is far smaller than the wavelength, and a value for a range is a mean over photon energy.", "r²SCAN puts the filled d bands of Ag too high, so any transitions from them begin too low, in a true metal by some tenths of an eV.", "The lowest plasmon is taken as the first energy at which ε₁ rises through zero with an ε₂ under 2, or under 5 if that zero is sharp."], "caution": "The crystal's structure or ground state is in some doubt; see the notes after the results.", "values": {"unscreened_plasma_energy_of_free_electrons_eV": 5.35, "least_unscreened_plasma_energy_over_polarisations_eV": 4.64, "polarisation_of_plasmon_and_onset": "in the direction in which the crystal conducts best", "lowest_plasmon_eV": null, "interband_onset_eV": null, "reflectance_percent": {"450 nm": 61, "550 nm": 66, "633 nm": 67, "650 nm": 67}, "permittivity_at_633_nm": {"ε1": -11, "ε2": 17}, "interband_ε2": {"0.5 eV": 109, "0.75 eV": 58, "1 eV": 41, "1.25 eV": 29, "1.5 eV": 21, "2 eV": 16, "3 eV": 8.4, "5 eV": 4.7}, "plasmonic_quality_−ε1/ε2_at_633_nm": 0.67, "colour_CIELAB": {"L*": 85, "a*": -1, "b*": 4, "C*": 4}, "sunlight_absorbed_by_an_opaque_piece_percent": 28, "daylight_through_a_10_nm_film_percent": 27, "width_of_hyperbolic_range_eV": 0.0, "absorption_of_a_small_sphere_in_water_um2_per_um3": {"400 to 700 nm": 20, "700 to 1350 nm": 3.6}, "mean_interband_ε2_from_800_to_2500_nm": 46}, "structure": {"cell": {"a": 9.39, "b": 2.819, "c": 10.033, "beta": 99.69}, "sites": [["Pt", "2a", 0, 0, 0], ["Pt", "4i", 0.2592, 0, 0.8824], ["Ag", "2c", 0, 0, 0.5], ["Ag", "4i", 0.2454, 0, 0.3697], ["Ag", "4i", 0.4916, 0, 0.2456]], "relaxed_in": "r²SCAN", "starting_structure": "a calculated one from the Alexandria database"}, "ground_state": {"method": "r²SCAN", "program": "dft", "energy_above_hull_meV_per_atom": 43, "magnetic_order": "none"}, "notes_on_the_results": {"notes": ["The free electrons' plasma energy is 5.35 eV (6.2 along b, 5.0 at 37° from c and 4.6 at 47° from a). The plasmon is given for light polarised in the direction in which the crystal conducts best. That polarisation's ε₁ first rises through zero at 5.92 eV, but with an ε₂ of 4.0 that is too damped to count as a plasmon. With such a loss a zero counts only if its width is under a fifth of its energy, and this one's width is more than that energy. That polarisation has no plasmon up to 24 eV.", "For light polarised in the direction in which the crystal conducts best, the ε₂ of the transitions between bands is already over 1 at 0.3 eV, the lowest energy that is looked at, so no onset is given.", "At 633 nm, depending on the polarisation, the reflectance runs from 65 to 68%, a contrast of 3 points.", "The absorption of a small sphere of it in water has no strong, clear peak between 0.5 and 5 eV, but rises to 85 μm² per μm³ by 5 eV. The sphere's plasmon needs ε₁ near −3.5 and a small ε₂.", "From 6.20 eV to 7.45 eV, ε₁ is negative for one polarisation and positive for another, and that is the widest of several such stretches. But to count as hyperbolic it has to be larger in size than ε₂ in both, and no such range is 0.05 eV wide. Within that stretch it comes nearest at 6.42 eV, where ε is −0.28 + 3.5i at 6° from c and 0.30 + 3.7i nearly perpendicular to the bc plane.", "The remaining notes are on the crystal's structure and ground state.", "Another structure of this formula, one from Alexandria in space group R-3m, lies 27 meV per atom below the crystal."]}, "run_times": {"this_property": ["r²SCAN single point with independent-particle optics (8 atoms, 540 k-points, 132 bands, k·p interpolation between the k-points): 6.4 min on 4 vCPUs (Intel Xeon)."]}}